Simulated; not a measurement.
{"formula": "Zn2GaTe4", "space_group": "I-42m", "property": "Bader charges", "method": {"name": "r²SCAN+rVV10, with Bader's analysis of the density", "program": "our DFT code", "known_error": "In our tests on over 100 crystals, our DFT code's and VASP's mean charges of an element differed by 0.01 e in the median, and by about 0.3 e at most, in perchlorates, where our DFT code's match a calculation with all the electrons."}, "notes": ["A Bader charge is not an oxidation state: in a salt it's usually smaller, and in an alloy it also counts how the atoms share the space.", "Our own script averages the atoms' charges, and gives any maximum of the density on a bond between two like atoms of a non-metal or metalloid to those atoms.", "Electrons between the atoms, as in an electride, count as an atom's unless the density has a maximum there.", "The values leave out spin–orbit coupling."], "structure": {"cell": {"a": 5.936, "c": 11.623}, "sites": [["Zn", "4d", 0, 0.5, 0.25], ["Ga", "2a", 0, 0, 0], ["Te", "8i", 0.231, 0.231, 0.3838]], "relaxed_in": "r²SCAN+rVV10", "starting_structure": "a calculated one from the Alexandria database"}, "values": {"mean_charges_e": {"Zn": 0.53, "Ga": 0.66, "Te": -0.43}, "mean_basin_volumes_Å3": {"Zn": 16.8, "Ga": 18.1, "Te": 38.3}}, "ground_state": {"method": "r²SCAN+rVV10", "program": "our DFT code", "energy_above_hull_meV_per_atom": 90, "magnetic_order": "none"}, "run_times": {"this_property": ["Our DFT code, r²SCAN+rVV10 single point with Bader charges (7 atoms, 432 k-points): 77 s on 4 vCPUs (Intel Xeon)."]}}